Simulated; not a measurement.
{"formula": "Rb3Ac2BiS6", "space_group": "C2/m", "property": "point defect", "of": {"defect": "Sn on Bi's site"}, "method": {"name": "r²SCAN+rVV10 supercell at one k-point, searched from several starting structures in PBEsol, corrected for its size, and set against HSE06's band edges", "program": "VASP 6.6.1, with our DFT code for the band edges and the permittivity, and pydefect 0.10.1 for the correction", "known_error": "Twenty donors' levels were 0.15 eV from measured ones on average, but the seven deeper than 0.1 eV were 0.4 off and the worst 1.4, and localised holes were up to 0.8 eV too deep; formation energies were 0.5 eV off for Schottky and Frenkel pairs, nearly all in halides, and a like calculation of neutral oxygen vacancies was 0.8 eV off."}, "notes": ["Charges from +1 to −1 were calculated, in a supercell of 48 atoms whose images lie 11.8 Å apart. There, at one mean-value k-point, away from Γ, VASP relaxed nine defect structures with PBEsol, and then, with r²SCAN+rVV10, the best at each charge that the defect held. A relaxation stops, often at its first step in the second functional, once it is predicted to gain under 4 meV more in the first or 8 meV in the second, and that gain is counted. One that runs out of steps may have up to 50 meV left. The size correction (after Kumagai and Oba) uses a static permittivity of 9 to 22 by axis.", "The remaining notes are on the crystal's structure and ground state.", "Without spin–orbit coupling, the gap in r²SCAN+rVV10 of a compound of Pb, Bi or Po can be far wider than the real one, as it is in PbTe and Bi₂Te₃.", "With spin–orbit coupling a gap in r²SCAN+rVV10 is usually too narrow, so it needn't be nearer the real one than the gap without."], "caution": "Some of these results are doubtful; see the notes after them.", "structure": {"cell": {"a": 7.508, "b": 13.004, "c": 8.04, "beta": 108.14}, "sites": [["Rb", "2a", 0, 0, 0], ["Rb", "4g", 0, 0.3337, 0], ["Bi", "2d", 0, 0.5, 0.5], ["Ac", "4h", 0, 0.1667, 0.5], ["S", "4i", 0.2467, 0, 0.7055], ["S", "8j", 0.2295, 0.3391, 0.7059]], "relaxed_in": "r²SCAN+rVV10", "starting_structure": "a calculated one from the Alexandria database"}, "values": {"host_band_gap_eV": 3.76, "stable_charges": [1, 0, -1], "transition_levels": [{"charges": "+1/0", "above_valence_band_eV": 1.49, "below_conduction_band_eV": 2.27}, {"charges": "0/-1", "above_valence_band_eV": 1.62, "below_conduction_band_eV": 2.14, "kind": "hole localised at the defect"}], "formation_energy_with_fermi_level_at_valence_band_top_eV": {"+1": -0.72, "0": 0.77, "-1": 2.39}, "formation_energy_with_fermi_level_in_mid_gap_eV": 0.51, "growth_for_these_energies": {"favours_the_defect": "most", "chemical_potentials_from_elements_at_0_K_eV": {"Sn": -0.16, "Bi": 0.0}, "in_equilibrium_with": ["elemental Bi", "solid RbAcS₂ (structure by analogy)", "solid RbBiS₂ from the Materials Project", "solid Ac₂S₃ (structure by analogy)", "solid Rb₂SnS₃ (structure by analogy)"]}, "unpaired_electrons": {"+1": 0, "0": 1, "-1": 0}}, "ground_state": {"method": "r²SCAN+rVV10", "program": "our DFT code", "energy_above_hull_meV_per_atom": 3, "magnetic_order": "none"}, "notes_on_the_results": {"notes": ["Aligned by the mean electrostatic potential, HSE06's valence-band top lies 0.28 eV below r²SCAN+rVV10's, and its conduction-band bottom 0.22 eV above r²SCAN+rVV10's, whose gap is 3.26 eV with the supercell's settings. These values leave out spin–orbit coupling, which narrows the ground state's gap by 0.53 eV. Unless it is said below, a deep level stays put while those edges move, so its depth changes by that edge's shift.", "At the level (0/−1) the hole is localised on a single Sn (one with 6 S neighbours). Its energy is taken from the orbital that it empties, in the distorted cell with that orbital filled, since r²SCAN would spread it out, and moves with the valence-band top from r²SCAN to HSE06. In our tests holes that spread this far over their neighbours came out 0.2 to 0.3 eV too deep in a cell of the usual size.", "At a charge of −1, it has 6 S at 2.94 to 3.00 Å, where Bi had 6 S at 2.88 Å. At a charge of +1, it has 6 S at 2.66 Å, where Bi had 6 S at 2.88 Å. At a charge of 0 the defect has the localised hole. 38% of its orbital is on one Sn, with 42% in all on six S nearby. The Sn's 6 bonds to S, of 2.94 to 3.00 Å, shorten by between 0.13 and 0.18 Å.", "These energies put the crystal 3 meV per atom above its competing phases of other formulas, which is within the functional's error, so it is taken as level with them, which narrows the chemical potentials' range or fixes them.", "The following capture's numbers are only for information, and aren't settled, since the carrier is loosely trapped, and in GaN such a one's emission came out 0.8 eV too low. At a charge of 0 the defect can capture an electron from the conduction-band bottom, which frees 2.14 eV. The atoms then move, by 2.6 amu^½ Å in mass-weighted distance, and give 0.64 eV to phonons, so the emission peaks at 1.49 eV. Of that relaxation, 0.24 eV is the correction for the cell's size, mostly for the ions' polarisation beyond it. The motion and its forces are only those within the cell. By the forces that set off that motion, the phonons' mean energy is 25 meV, and so the Huang–Rhys factor is 26. That makes the band 0.30 eV wide at half its height in the cold, and 0.45 eV at 300 K. The two states' parabolas cross 0.87 eV up, which is the classical barrier to capture without light. Any error in HSE06's gap passes into these energies.", "By this method a hole also traps itself in the perfect crystal, by 0.32 eV, so no more than the rest of its depth binds it to the defect.", "With the Fermi level less than 0.72 eV above the valence-band top, or less than 1.37 eV below the conduction-band bottom, its energy is below zero, so it would form until it had pushed the Fermi level back.", "The charge 0 is stable by only 0.07 eV, which is within this method's error, so it may not be stable at all. Only the nearest neighbours are listed, so longer bonds may be left out. In such a compound of Bi, HSE06's gap may be too wide as well as too narrow, and the levels' depths err with it. The edges' error also passes into the formation energies of charged states, and of those with a shallow or localised carrier."]}, "run_times": {"this_property": ["Our DFT code, r²SCAN single point, 2 runs (12 atoms): 9 s (3×3×3 k-mesh) and 23 s (5×5×5 k-mesh) on 4 vCPUs (AMD EPYC).", "Our DFT code, r²SCAN single point with band energies, 3 runs (12 atoms, 3×3×3 k-mesh): from 13 s (bands at 75 k-points) to 14 s (bands at 78 k-points) on 16 vCPUs (AMD EPYC), summing to 40 s.", "Our DFT code, r²SCAN single point with band energies (12 atoms, 63 k-points, bands at 4 k-points): 28 s on 4 vCPUs (AMD EPYC).", "Our DFT code, HSE06 single point with band energies (12 atoms, 18 k-points, bands at 6 k-points): 3.9 min on 16 vCPUs (AMD EPYC).", "Our DFT code, r²SCAN DFPT Γ-point phonons, permittivity and Born charges with their ground state (12 atoms, 3×3×3 k-mesh, 4×4×4 k-mesh for the field's response in a reduced basis, 384-point k-mesh for the sum of the electric susceptibility): 3.8 min on 16 vCPUs (AMD EPYC).", "pydefect, finite-size charge corrections, 15 runs: 2 to 3 s each on 4 vCPUs, summing to 34 s.", "Its runs, timed or not, include those on the perfect crystal, and any on an element, but not those behind its hull of competing phases."]}}